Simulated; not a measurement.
{"fragment": "SiCl4", "formula": "SiCl4", "covered_by": "SiCl*, 4 in the cell, or 3.8 a nm²", "face": "δ-Ni₂Si(100)", "about": "Part of a network of reactions for the thermal atomic layer deposition of Ni2Si on itself. The slab was cut from the crystal at rev-vdW-DF2's lattice (a = 5.016, b = 3.715, c = 7.040 Å), and is 6.9 Å thick, with its lowest 44% of atoms held and Ni outermost. In rev-vdW-DF2 it had the lowest surface energy, by only 1 to 3%, of 57 endings of 9 low-index faces that aren't polar, each in its smallest cell, at chemical potentials midway between those of the film's equilibria with its two neighbouring solids. In rev-vdW-DF2's tests of this slab with Cl, CO and an adatom, a finer k-mesh than the energies' moved an energy of adsorption by up to 0.007 eV (0.5%), a wider cell (where the site was the same) by 0.009 eV (0.7%), and more held layers by 0.07 eV (5.0%), where the percentages are of those energies' mean size. The film is taken to be this form of the crystal, though it may grow in another, or be amorphous.", "method": "Plane-wave PAW DFT in our DFT code. rev-vdW-DF2 made the structures and vibrations, from starts that learned potentials proposed, and r²SCAN+rVV10, optB88-vdW and RPBE are single points on those structures. optB88-vdW is close kin to rev-vdW-DF2, so their agreement shows little. RPBE has no dispersion, so it binds large fragments too weakly, to the slab and to each other. A star marks what is adsorbed. Energies are electronic, with no zero-point energy unless they say so. PET-MAD ran with D3 dispersion. The slab is Ni48Si24, with its lowest 32 atoms held, in a cell of 1.05 nm² by 27.5 Å, with a dipole correction. Its k-mesh is 2×2 shifted for structures and 3×3 for energies, which are extrapolated from a Gaussian smearing of 0.2 eV. Each energy had a search for lower electronic states. rev-vdW-DF2's also tested for a magnet, and the other methods have spin only where it found one. In a bond or a structure the slab's atoms are marked (s) and the layer's (l), and z is from the slab's highest atom under the layer alone. Atoms count as bonded within 1.22 times the sum of their covalent radii plus 0.1 Å, and hollows of different stacking aren't told apart. Wavenumbers are with the slab held still, so by the reduced mass the stretch of a bond to one of its atoms is too low, by up to about half where that atom is much the lighter. The layer is held still too, so the stretch of a heavy atom's bond to one of its light atoms can be several times too low. The layer's copies are spectators, and whatever the equation names is added to them. Every structure has that same count, which stay whole on the slab but are arranged anew, and its energy is taken against the layer alone, as its own search arranged it, which needn't be the lowest way. What is added can squeeze the spectators into the rest of a small cell, which can cost more than on a wide face at this coverage. Only a metal atom that is added, bare or in a complex, may bond to spectators, and not if one of its ligands is their like. Any other bond to one counts as another species, and so as another step. Whether such a layer would form, or last at a process's temperature, isn't tested here.", "the_layer_alone_in_rev-vdW-DF2": {"copies_by_their_bonds": {"Si to 2 Ni": 2, "Si to 3 Ni": 1, "Si to 3 Ni and 1 Si": 1}, "contacts_of_bonding_length_between_copies": {"Si–Si": 3}}, "known_errors": ["Against 9 binding energies of H, O and small molecules on Ru, Rh and Ir, derived from measurements, the mean absolute error was 0.33 eV (29% of the mean size) in rev-vdW-DF2, 0.49 (43%) in r²SCAN+rVV10, 0.33 (29%) in optB88-vdW and 0.29 (25%) in RPBE. In rev-vdW-DF2, all of them were too strong. RPBE's error is mostly that of NH₃ and two alkanes, which it binds too weakly or not at all. In rev-vdW-DF2, 7 differences between them of over 0.2 eV (0.61 on average) were 25% off, and 100% had the right sign. So rev-vdW-DF2 missed our pass mark (0.2 eV and 25%, with differences under 50% off and 85% right in sign). Trends between faces are barely tested. No measured case had a halogen, a precursor or a large ligand, or was on Mo or a compound.", "That check is of clean faces. Among spectators only two values were checked, water's binding among O on Ru and CO's barrier to burning among O on Rh (with 0.44 of a layer, against the measured 0.5), and the mean absolute error was 0.18 eV (20% of the mean size) in rev-vdW-DF2, 0.33 (37%) in r²SCAN+rVV10, 0.18 (21%) in optB88-vdW and 0.27 (30%) in RPBE. These are too few for a pass.", "A lower arrangement may exist. A fragment that is no step's reactant has seldom had such a start.", "Of 161 random states and tops on covered faces, a search twice as long from another seed found one lower by over 0.1 eV for 29 (18%), by 1.12 eV at most, and only a higher one for 25. It found one for 1 of the 2 that had none.", "In 14 random cases with no spin in the narrower cells, VASP's r²SCAN+rVV10 gave the saddles' heights over their two ends within 0.008 eV of this program's on average (1.0% of their mean size), and 0.04 eV at worst."], "search": "The learned potential PET-MAD relaxed 56 starts, and then 32 changes to the lowest. The starts brought the free molecule down onto the layer or into a hole in it, or took its poses from the clean face, so a lower form may lie behind a barrier. Some were set aside, as a spectator broke up (1 start). Another learned potential relaxed the lowest again. DFT relaxed 5 of the proposed structures.", "reaction": "SiCl4(g) → SiCl4*", "its_energy_eV": {"covered": {"rev-vdW-DF2": -1.0, "r²SCAN+rVV10": -1.06, "optB88-vdW": -1.05, "RPBE": 0.38, "range": "1.44 eV, 165% of their mean size (0.06 eV without RPBE)", "signs": "differ, but only by RPBE's"}, "clean": {"rev-vdW-DF2": -0.95, "r²SCAN+rVV10": -1.14, "optB88-vdW": -0.99, "RPBE": 0.09}}, "rise_from_the_clean_face_eV": {"rev-vdW-DF2": -0.05, "r²SCAN+rVV10": 0.09, "optB88-vdW": -0.06, "RPBE": 0.29, "range": "0.35 eV, 286% of their mean size (0.15 eV without RPBE)", "signs": "differ"}, "in_rev-vdW-DF2": {"bonded": "Cl to 1 Ni", "bonded_on_the_clean_face": "Cl to 1 Ni (×2)", "bonds_to_the_slab_Å": {"Cl4–Ni(s)": [2.31]}, "own_bonds_Å": {"Cl1–Si2": 2.03, "Si2–Cl3": 2.03, "Si2–Cl4": 2.09, "Si2–Cl5": 2.03}, "bader_charge_e": 0.01, "bader_charges_e": {"Cl1": -0.72, "Si2": 2.84, "Cl3": -0.7, "Cl4": -0.68, "Cl5": -0.72}, "work_function_eV": {"the_layer_alone": 5.46, "with_it": 5.08}, "wavenumbers_cm-1": "28 34 38 50 53 91 137 166 198 208 224 384 526 591 602", "to_the_nearest_spectators_Å": ["Cl4–Cl(l) 3.60", "Cl4–Cl(l) 3.60", "Cl1–Cl(l) 3.87"], "structure_Å": "Cl1 0.00 0.00 2.43; Si2 1.87 -0.45 3.07; Cl3 2.00 -0.32 5.09; Cl4 3.21 0.97 2.32; Cl5 2.42 -2.30 2.43; Ni(s) 3.31 1.07 0.01; Cl(l) 6.74 1.56 2.77; Cl(l) 3.62 4.52 2.77; Cl(l) 0.07 3.87 2.24"}, "run_times": ["a search for a fragment's layers with the learned potential PET-MAD (100 atoms): 3,895 s on 16 vCPUs (AMD EPYC).", "anneals by molecular dynamics, and relaxations with a learned potential, and not DFT (80 atoms): 103 s on one shared H100.", "relaxations with a learned potential, and not DFT, 2 runs (80 to 85 atoms): 2 s each on one shared H100.", "rev-vdW-DF2 relaxation of a slab in our DFT code, 10 runs (80 to 85 atoms): 72 to 312 s each on 16 vCPUs (AMD EPYC, Intel Xeon).", "rev-vdW-DF2 single point on a slab in our DFT code, with a search for lower electronic states, 4 runs (80 to 85 atoms): 54 to 499 s each on 16 vCPUs (AMD EPYC, Intel Xeon).", "a search for a fragment's poses with the learned potential PET-MAD (77 atoms): 363 s on 16 vCPUs (AMD EPYC).", "a search for a fragment's poses among spectators with the learned potential PET-MAD (85 atoms): 354 s on 16 vCPUs (AMD EPYC).", "r²SCAN+rVV10 single point on a slab in our DFT code, with a search for lower electronic states, 2 runs (80 to 85 atoms): 137 to 258 s each on 16 vCPUs (AMD EPYC).", "optB88-vdW single point on a slab in our DFT code, with a search for lower electronic states, 2 runs (80 to 85 atoms): 38 to 96 s each on 16 vCPUs (AMD EPYC, Intel Xeon).", "RPBE single point on a slab in our DFT code, with a search for lower electronic states, 2 runs (80 to 85 atoms): 42 to 153 s each on 16 vCPUs (AMD EPYC, Intel Xeon).", "rev-vdW-DF2 force constants of an adsorbate by finite differences in our DFT code (85 atoms): 1,122 s on 16 vCPUs (AMD EPYC)."]}